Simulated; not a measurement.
{"formula": "Ba2MgGa2P4", "space_group": "C2/m", "property": "Seebeck coefficient against doping and temperature", "of": {"carriers": "holes"}, "method": {"name": "Boltzmann equation at a constant relaxation time, on r²SCAN's bands with spin–orbit coupling", "program": "Our DFT code and BoltzTraP2 26.3.1", "known_error": "In our tests on 18 doped crystals with gaps under 1 eV in r²SCAN, it missed 76 measured coefficients by 24 μV/K in the median, and nine in ten by under 100."}, "notes": ["BoltzTraP2 interpolated the bands from 522 k-points that symmetry leaves distinct, and misses further points near the edges by about 1 meV.", "The undoped values hang on the gap, and the coefficient above all on the assumption that electrons and holes have the same relaxation time. At 300 K they hold only for a perfect crystal, since a real one's defects can outnumber so few carriers. At 300 K the coefficient can be tens of μV/K off, since the sums count no state over 18 kT from the Fermi level.", "Each mass is that of one parabolic band with as many holes and the same conductivity or Seebeck coefficient. Those are of the holes alone, and count the undoped crystal's own among them.", "While one sign of carrier conducts, the coefficient depends on how the relaxation time changes with energy, and not on its length. The second set of values has scattering in proportion to the density of states, which in doped crystals missed measurements by more, nearly always falling short, and sometimes had the wrong sign.", "The highest power factor is sought among the dopings of 10¹⁷ to 10²¹ per cm³ that give the coefficient the carriers' own sign, and leave the Fermi level within 0.5 eV of the gap.", "Doping only moves the Fermi level in the static crystal's bands, which is crude at 10²¹ per cm³. Phonon drag and polarons are left out, and whether the crystal can be so doped or so heated isn't calculated."], "caution": "Some of these results are doubtful; see the notes after them.", "values": {"net_doping_per_cm3": [1e+18, 1e+19, 1e+20, 1e+21], "seebeck_coefficient_microvolt_per_K": {"300 K": [619, 421, 226, 59], "600 K": [189, 473, 292, 106], "900 K": [-49, 127, 316, 139]}, "seebeck_coefficient_with_scattering_by_density_of_states_microvolt_per_K": {"300 K": [580, 383, 199, 41], "600 K": [-82, 424, 266, 80], "900 K": [-224, -81, 271, 111]}, "seebeck_coefficient_by_axis_microvolt_per_K": {"best conducting": {"300 K": [621, 423, 228, 59], "600 K": [568, 487, 292, 102], "900 K": [-424, 430, 324, 130]}, "second": {"300 K": [610, 412, 216, 46], "600 K": [-558, 447, 277, 91], "900 K": [399, -395, 242, 247]}, "third": {"300 K": [603, 405, 212, 59], "600 K": [40, 273, 313, 179], "900 K": [-107, 43, 295, 126]}}, "conductivity_over_relaxation_time_1e18_per_ohm_m_s": {"300 K": [0.04, 0.4, 4.0, 37], "600 K": [0.089, 0.38, 3.7, 34], "900 K": [0.85, 0.88, 3.5, 32]}, "conductivity_over_relaxation_time_by_axis_1e18_per_ohm_m_s": {"best conducting": {"300 K": [0.1, 1.0, 10, 99], "600 K": [0.17, 1.0, 10, 92], "900 K": [1.3, 1.6, 9.2, 83]}, "second": {"300 K": [0.0087, 0.087, 0.85, 6.4], "600 K": [0.079, 0.077, 0.73, 5.9], "900 K": [1.1, 0.87, 0.74, 7.3]}, "third": {"300 K": [0.0058, 0.057, 0.55, 4.2], "600 K": [0.022, 0.063, 0.52, 5.3], "900 K": [0.2, 0.19, 0.65, 5.3]}}, "undoped_seebeck_coefficient_microvolt_per_K": {"300 K": -197, "600 K": -104, "900 K": -70}, "undoped_seebeck_coefficient_with_scattering_by_density_of_states_microvolt_per_K": {"300 K": -686, "600 K": -313, "900 K": -237}, "undoped_seebeck_coefficient_by_axis_microvolt_per_K": {"best conducting": {"300 K": 570, "600 K": -600, "900 K": -425}, "second": {"300 K": -1019, "600 K": 478, "900 K": 391}, "third": {"300 K": -354, "600 K": -192, "900 K": -122}}, "undoped_conductivity_over_relaxation_time_1e18_per_ohm_m_s": {"300 K": 0.00015, "600 K": 0.086, "900 K": 0.86}, "undoped_conductivity_over_relaxation_time_by_axis_1e18_per_ohm_m_s": {"best conducting": {"300 K": 0.0002, "600 K": 0.12, "900 K": 1.3}, "second": {"300 K": 0.00018, "600 K": 0.11, "900 K": 1.0}, "third": {"300 K": 5.6e-05, "600 K": 0.024, "900 K": 0.2}}, "undoped_carriers_of_each_sign_per_cm3": {"300 K": 1500000000000000.0, "600 K": 9.1e+17, "900 K": 9.8e+18}, "fermi_level_below_the_valence_band_top_eV": {"300 K": [-0.12, -0.06, 0.01, 0.14], "600 K": [-0.27, -0.17, -0.05, 0.13], "900 K": [-0.31, -0.27, -0.12, 0.1]}, "conductivity_mass_in_electron_masses": {"300 K": [0.71, 0.71, 0.71, 0.77], "600 K": [0.75, 0.75, 0.75, 0.82], "900 K": [0.81, 0.81, 0.81, 0.88]}, "seebeck_mass_in_electron_masses": {"300 K": [2.7, 2.6, 2.6, 2.0], "600 K": [2.3, 2.3, 2.2, 1.9], "900 K": [2.0, 2.0, 2.0, 1.8]}, "highest_power_factor_over_relaxation_time_1e10_W_per_m_K2_s": {"300 K": 23, "600 K": 45, "900 K": 64}, "doping_at_that_power_factor_per_cm3": {"300 K": 2e+20, "600 K": 4e+20, "900 K": 7e+20}, "seebeck_coefficient_at_that_power_factor_microvolt_per_K": {"300 K": 161, "600 K": 167, "900 K": 172}, "gap_of_these_bands_eV": 0.54}, "structure": {"cell": {"a": 15.57, "b": 3.944, "c": 7.37, "beta": 108.85}, "sites": [["Ba", "4i", 0.1223, 0, 0.5443], ["Mg", "2a", 0, 0, 0], ["Ga", "4i", 0.3335, 0, 0.0152], ["P", "4i", 0.214, 0, 0.1839], ["P", "4i", 0.4794, 0, 0.2307]], "relaxed_in": "r²SCAN", "starting_structure": "a calculated one from the Alexandria database"}, "ground_state": {"method": "r²SCAN", "program": "our DFT code", "energy_above_hull_meV_per_atom": 72, "magnetic_order": "none"}, "repeats": [{"of": "Boltzmann transport at a constant relaxation time", "report": ["It rests on VASP's bands in r²SCAN, with spin–orbit coupling. Only the bands were repeated. Any amount by which they were moved apart is set by the first code's gaps, and is unchecked. The interpolation, the sums and what is assumed of the scattering are the same for both codes.", "The bands then have a gap of 0.53 eV.", "At the same dopings, the Seebeck coefficients in μV/K are 619, 421, 226 and 58 at 300 K; 176, 470, 292 and 105 at 600 K; −49, 120, 315 and 138 at 900 K.", "Undoped, the coefficient is −187 at 300 K; −100 at 600 K; −68 at 900 K.", "The doped conductivities over the relaxation time, in 10¹⁸/(Ω m s), are 0.04, 0.4, 4.0 and 37 at 300 K; 0.094, 0.39, 3.8 and 35 at 600 K; 0.89, 0.91, 3.6 and 32 at 900 K."], "run_times": {"this_calculation": ["BoltzTraP2, band interpolation and Boltzmann transport (9 atoms, 8 bands, 522 irreducible k-points): 5 s on 4 vCPUs (Intel Xeon).", "BoltzTraP2, band interpolation and search for valleys (9 atoms, 8 bands, 522 irreducible k-points): 4 s on 4 vCPUs (Intel Xeon)."]}}], "notes_on_the_results": {"notes": ["The undoped crystal's own electrons and holes change the coefficient by 10 μV/K or more up to 10¹⁹ per cm³ at 600 K and up to 10²⁰ at 900 K, and the second set's often at heavier doping and lower temperature too. Those values, of which some even have their sign reversed, hang on the gap, and on giving electrons and holes the same relaxation time. r²SCAN usually makes a gap too narrow. HSE06 gives these bands a gap of 0.91 eV.", "The bands have a gap of 0.54 eV, against a gap of 0.54 eV without spin–orbit coupling.", "Within 0.3 eV of their top, the valence bands have maxima at a point near k = (0, 0.31, 0) (2 valleys) and at the zone-boundary point k = (1, 0, −0.5) (one valley, 0.21 eV lower). Here k is in the reciprocal axes of the conventional cell. Valleys with a barrier of under 15 meV between them count as one.", "The values without an axis are for grains of all orientations side by side. In so low a symmetry the axes are the conductivity's principal ones, which are found anew at each doping and temperature. It can conduct under 5% as well along the third as it does at best, so the coefficient there is of little use, and a few carriers of the other sign can set it.", "The remaining notes are on the crystal's structure and ground state.", "At its size, the gap in r²SCAN is typically 20 to 40% too narrow, by our tests, and can be under half the real one."]}, "run_times": {"this_property": ["Our DFT code, r²SCAN+SOC single point with band energies, 3 runs (9 atoms, 96 k-points): from 24 s (bands at 58 k-points) to 67 s (bands at 248 k-points) on 16 vCPUs (Intel Xeon), summing to 2.5 min.", "BoltzTraP2, band interpolation and Boltzmann transport (9 atoms, 8 bands, 522 irreducible k-points): 6 s on 4 vCPUs (AMD EPYC).", "BoltzTraP2, band interpolation and search for valleys (9 atoms, 8 bands, 522 irreducible k-points): 4 s on 4 vCPUs (AMD EPYC).", "Together these used 41 vCPU-minutes."]}}